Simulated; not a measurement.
{"material": "amorphous Co₆₁Ga₂₀Zr₁₉", "nominal_atomic_percent": {"Co": 61.0, "Ga": 20.0, "Zr": 19.0}, "how_its_cells_were_made": "The learned potential PET-OMat-S 1.0 cooled 4 melts of about 100 atoms (starting temperature 1600 to 1800 K) at 13 to 14 K/ps, with its pressure corrected to DFT's, to 45% of their starting temperature, and then to 300 K in a few ps. VASP, in r²SCAN at one k-point, with collinear spin from a ferromagnetic start, then relaxed each glass's atoms and volume at 0 K. So fast a quench leaves more disorder than a real glass has, and the composition may really crystallise or unmix.", "cell": "Number 4 of 4. One cell's values scatter about the glass's.", "atoms_in_the_cell": {"Co": 62, "Ga": 20, "Zr": 19}, "structure": {"method": "A learned potential's quench, relaxed in r²SCAN by VASP.", "cubic_cell_side_angstrom": 11.13, "positions_angstrom": {"Co": [[6.97, 0.45, 5.64], [0.55, 7.19, 4.35], [0.42, 4.57, 10.19], [7.03, 1.79, 7.7], [4.86, 10.88, 3.95], [2.17, 2.34, 2.13], [4.24, 8.94, 2.57], [0.64, 8.4, 8.4], [10.92, 1.7, 1.94], [10.76, 10.53, 8.28], [6.05, 3.82, 3.04], [0.58, 4.94, 5.36], [10.04, 6.85, 5.98], [8.2, 6.18, 7.17], [1.48, 7.03, 6.64], [10.63, 0.77, 10.55], [8.26, 2.48, 9.99], [2.23, 7.16, 2.55], [4.01, 11.04, 8.7], [3.58, 4.74, 2.48], [10.89, 6.96, 10.07], [8.81, 7.54, 10.96], [0.47, 9.58, 3.78], [10.91, 5.59, 7.84], [1.55, 0.31, 0.79], [8.87, 10.74, 6.76], [2.13, 3.04, 9.08], [10.07, 5.36, 0.81], [11.12, 0.6, 6.18], [1.55, 8.54, 10.7], [1.76, 10.32, 6.92], [4.06, 10.69, 6.19], [4.79, 4.59, 4.84], [10.87, 10.44, 1.72], [2.59, 1.31, 7.43], [6.17, 3.24, 9.86], [4.05, 4.49, 9.52], [4.66, 6.55, 8.71], [7.11, 3.24, 5.22], [6.31, 7.53, 7.24], [5.28, 9.1, 9.91], [11.05, 2.69, 4.21], [4.99, 4.01, 0.76], [6.6, 7.8, 0.64], [1.41, 6.3, 0.53], [5.96, 5.88, 1.9], [8.44, 9.18, 1.68], [7.61, 9.54, 10.43], [9.93, 5.74, 3.68], [9.93, 3.13, 0.28], [4.36, 2.16, 2.73], [2.01, 9.38, 1.86], [2.53, 5.89, 4.63], [3.4, 10.07, 10.93], [6.47, 8.07, 2.99], [8.4, 3.66, 7.69], [6.26, 0.68, 9.98], [7.58, 4.09, 0.68], [1.02, 2.44, 11.1], [6.87, 7.47, 9.4], [3.47, 0.08, 2.15], [7.97, 8.78, 5.83]], "Ga": [[9.25, 8.21, 3.93], [4.62, 2.31, 8.31], [2.63, 4.25, 0.31], [4.3, 6.72, 6.21], [9.35, 4.47, 5.69], [8.28, 6.35, 1.97], [5.6, 8.89, 5.28], [10.31, 9.5, 10.61], [7.31, 10.13, 3.67], [9.03, 1.94, 6.09], [1.02, 2.69, 6.3], [6.81, 1.45, 3.41], [8.6, 0.23, 9.12], [6.29, 2.06, 0.95], [2.06, 6.24, 9.22], [2.61, 3.43, 4.33], [1.64, 0.09, 9.41], [4.48, 6.73, 3.51], [6.09, 5.6, 10.51], [10.85, 9.17, 6.05]], "Zr": [[9.71, 0.24, 4.0], [4.8, 2.03, 5.55], [10.59, 2.41, 8.61], [8.82, 3.47, 2.85], [5.82, 10.33, 1.12], [3.31, 8.61, 8.24], [3.9, 7.17, 0.35], [0.77, 4.6, 2.46], [3.74, 1.68, 10.91], [8.62, 0.55, 0.93], [9.07, 8.34, 8.28], [10.83, 7.75, 1.72], [1.86, 0.63, 4.19], [6.03, 4.65, 7.42], [2.72, 8.78, 4.82], [8.8, 5.21, 9.61], [2.82, 4.57, 7.05], [7.16, 6.07, 4.67], [6.33, 10.23, 7.78]]}}, "density": {"method": "The volume that VASP's r²SCAN gave after the learned potential's quench.", "known_error": "Against 31 measured amorphous metals it was 3% high on average, and its root-mean-square error in a change was 9%.", "g_per_cm3": 8.17}}